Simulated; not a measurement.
{"formula": "C20H40CuN6O8", "space_group": "P-1", "property": "electric field gradients and quadrupole couplings", "method": {"name": "r²SCAN+rVV10", "program": "dft", "known_error": "In our tests on 74 crystals, none a known magnet or with a U, 83 quadrupole couplings lay typically 10% from the measured ones, but small ones can be far off, and in four salts with nearly degenerate d orbitals Fe's Mössbauer splittings were mostly 1.6 to 3 times too large."}, "notes": ["The gradients are for atoms at rest. Vzz is the tensor's principal value of largest size. A coupling is the size of eQVzz/h, for the isotope's tabulated quadrupole moment Q (Stone, IAEA, INDC(NDS)-0833, 2021). A site's number counts its element's sites in the structure's order.", "The gradients are those of the magnetic state, whose order, uneven filling of the orbitals or slight distortion can give a site a gradient or an asymmetry that the structure's symmetry forbids. Where it makes a site's atoms differ, the largest is given. An NQR line leaves out the hyperfine field of that order, which would split it.", "Our tests had no ²H, and no ¹⁴N in a molecule. Where water or a CH₃, NH₃ or NH₄ group turns, a measured coupling is an average, and can be far smaller.", "The remaining notes are on the crystal's structure and ground state.", "r²SCAN binds monovalent Cu in oxides too weakly against divalent Cu and the metal, by about 0.1 eV for each Cu atom in our test against measurement. So it makes Cu₂O unstable against CuO and Cu, though the real one is stable.", "Without a U, the gap in r²SCAN+rVV10 of a compound with moments on an open d shell can be several times too narrow.", "r²SCAN+rVV10 can choose the wrong magnetic order, or give one to a crystal that really has none."], "caution": "Some of these results are doubtful; see the notes after them.", "values": {"sites": {"N1": {"Vzz_1e21_V_per_m2": -5.61, "asymmetry": 0.61, "isotope": "14N", "quadrupole_coupling_size_MHz": 2.77, "highest_NQR_line_MHz": 2.5}, "N2": {"Vzz_1e21_V_per_m2": -6.09, "asymmetry": 0.38, "isotope": "14N", "quadrupole_coupling_size_MHz": 3.01, "highest_NQR_line_MHz": 2.54}, "N3": {"Vzz_1e21_V_per_m2": -9.03, "asymmetry": 0.31, "isotope": "14N", "quadrupole_coupling_size_MHz": 4.46, "highest_NQR_line_MHz": 3.7}, "H1": {"Vzz_1e21_V_per_m2": 2.89, "asymmetry": 0.05, "isotope": "2H", "quadrupole_coupling_size_MHz": 0.2, "highest_NQR_line_MHz": 0.152}, "H2": {"Vzz_1e21_V_per_m2": 3.65, "asymmetry": 0.12, "isotope": "2H", "quadrupole_coupling_size_MHz": 0.252, "highest_NQR_line_MHz": 0.197}, "H3": {"Vzz_1e21_V_per_m2": 3.79, "asymmetry": 0.1, "isotope": "2H", "quadrupole_coupling_size_MHz": 0.262, "highest_NQR_line_MHz": 0.203}, "H4": {"Vzz_1e21_V_per_m2": 3.26, "asymmetry": 0.08, "isotope": "2H", "quadrupole_coupling_size_MHz": 0.225, "highest_NQR_line_MHz": 0.174}, "H5": {"Vzz_1e21_V_per_m2": 2.91, "asymmetry": 0.11, "isotope": "2H", "quadrupole_coupling_size_MHz": 0.201, "highest_NQR_line_MHz": 0.156}, "H6": {"Vzz_1e21_V_per_m2": 2.67, "asymmetry": 0.06, "isotope": "2H", "quadrupole_coupling_size_MHz": 0.185, "highest_NQR_line_MHz": 0.141}, "H7": {"Vzz_1e21_V_per_m2": 2.67, "asymmetry": 0.04, "isotope": "2H", "quadrupole_coupling_size_MHz": 0.184, "highest_NQR_line_MHz": 0.14}, "H8": {"Vzz_1e21_V_per_m2": 2.8, "asymmetry": 0.08, "isotope": "2H", "quadrupole_coupling_size_MHz": 0.194, "highest_NQR_line_MHz": 0.149}, "H9": {"Vzz_1e21_V_per_m2": 3.13, "asymmetry": 0.12, "isotope": "2H", "quadrupole_coupling_size_MHz": 0.216, "highest_NQR_line_MHz": 0.169}, "H10": {"Vzz_1e21_V_per_m2": 2.78, "asymmetry": 0.06, "isotope": "2H", "quadrupole_coupling_size_MHz": 0.192, "highest_NQR_line_MHz": 0.147}, "H11": {"Vzz_1e21_V_per_m2": 3.3, "asymmetry": 0.12, "isotope": "2H", "quadrupole_coupling_size_MHz": 0.228, "highest_NQR_line_MHz": 0.178}, "H12": {"Vzz_1e21_V_per_m2": 2.7, "asymmetry": 0.05, "isotope": "2H", "quadrupole_coupling_size_MHz": 0.187, "highest_NQR_line_MHz": 0.142}, "H13": {"Vzz_1e21_V_per_m2": 2.7, "asymmetry": 0.06, "isotope": "2H", "quadrupole_coupling_size_MHz": 0.186, "highest_NQR_line_MHz": 0.143}, "H14": {"Vzz_1e21_V_per_m2": 2.66, "asymmetry": 0.02, "isotope": "2H", "quadrupole_coupling_size_MHz": 0.184, "highest_NQR_line_MHz": 0.139}, "H15": {"Vzz_1e21_V_per_m2": 2.76, "asymmetry": 0.02, "isotope": "2H", "quadrupole_coupling_size_MHz": 0.191, "highest_NQR_line_MHz": 0.144}, "H16": {"Vzz_1e21_V_per_m2": 3.29, "asymmetry": 0.12, "isotope": "2H", "quadrupole_coupling_size_MHz": 0.228, "highest_NQR_line_MHz": 0.177}, "H17": {"Vzz_1e21_V_per_m2": 3.23, "asymmetry": 0.11, "isotope": "2H", "quadrupole_coupling_size_MHz": 0.223, "highest_NQR_line_MHz": 0.174}, "H18": {"Vzz_1e21_V_per_m2": 2.73, "asymmetry": 0.02, "isotope": "2H", "quadrupole_coupling_size_MHz": 0.189, "highest_NQR_line_MHz": 0.143}, "H19": {"Vzz_1e21_V_per_m2": 2.71, "asymmetry": 0.06, "isotope": "2H", "quadrupole_coupling_size_MHz": 0.187, "highest_NQR_line_MHz": 0.143}, "H20": {"Vzz_1e21_V_per_m2": 2.71, "asymmetry": 0.03, "isotope": "2H", "quadrupole_coupling_size_MHz": 0.187, "highest_NQR_line_MHz": 0.142}, "Cu": {"Vzz_1e21_V_per_m2": -10.4, "asymmetry": 0.13, "Vzz_axis": "at 89° to its shortest bond (to N)", "isotope": "63Cu", "quadrupole_coupling_size_MHz": 55.5, "highest_NQR_line_MHz": 27.8}, "C1": {"Vzz_1e21_V_per_m2": 3.02, "asymmetry": 0.15}, "C2": {"Vzz_1e21_V_per_m2": 2.49, "asymmetry": 0.17}, "C3": {"Vzz_1e21_V_per_m2": 3.64, "asymmetry": 0.04}, "C4": {"Vzz_1e21_V_per_m2": 4.09, "asymmetry": 0.33}, "C5": {"Vzz_1e21_V_per_m2": 3.04, "asymmetry": 0.7}, "C6": {"Vzz_1e21_V_per_m2": 2.88, "asymmetry": 0.27}, "C7": {"Vzz_1e21_V_per_m2": 2.63, "asymmetry": 0.58}, "C8": {"Vzz_1e21_V_per_m2": -0.84, "asymmetry": 0.57}, "C9": {"Vzz_1e21_V_per_m2": -0.97, "asymmetry": 0.78}, "C10": {"Vzz_1e21_V_per_m2": 3.05, "asymmetry": 0.24}, "O1": {"Vzz_1e21_V_per_m2": -13.3, "asymmetry": 0.47, "isotope": "17O", "quadrupole_coupling_size_MHz": 8.24, "highest_NQR_line_MHz": 2.38}, "O2": {"Vzz_1e21_V_per_m2": -12.8, "asymmetry": 0.9, "isotope": "17O", "quadrupole_coupling_size_MHz": 7.91, "highest_NQR_line_MHz": 2.13}, "O3": {"Vzz_1e21_V_per_m2": -13.1, "asymmetry": 0.88, "isotope": "17O", "quadrupole_coupling_size_MHz": 8.14, "highest_NQR_line_MHz": 2.19}, "O4": {"Vzz_1e21_V_per_m2": -12.7, "asymmetry": 0.55, "isotope": "17O", "quadrupole_coupling_size_MHz": 7.85, "highest_NQR_line_MHz": 2.24}}}, "structure": {"cell": {"a": 6.025, "b": 8.441, "c": 13.17, "alpha": 73.23, "beta": 83.9, "gamma": 70.43}, "sites": [["N", "2i", 0.0393, 0.2339, 0.9839], ["N", "2i", 0.3339, 0.8596, 0.0503], ["N", "2i", 0.4836, 0.3056, 0.6253], ["H", "2i", -0.0552, 0.8569, 0.4345], ["H", "2i", 0.0684, 0.9147, 0.8006], ["H", "2i", 0.0982, 0.5383, 0.7651], ["H", "2i", 0.129, 0.2286, 0.047], ["H", "2i", 0.1259, 0.2718, 0.9143], ["H", "2i", 0.1181, 0.8016, 0.6124], ["H", "2i", 0.1936, 0.503, 0.0526], ["H", "2i", 0.2019, 0.3878, 0.5258], ["H", "2i", 0.2719, 0.3803, 0.7234], ["H", "2i", 0.2094, 0.7846, 0.2879], ["H", "2i", 0.2817, 0.9725, 0.815], ["H", "2i", 0.2741, 0.6534, 0.942], ["H", "2i", 0.2569, 0.6627, 0.1721], ["H", "2i", 0.2387, 0.4164, 0.3348], ["H", "2i", 0.2876, 0.0977, 0.401], ["H", "2i", 0.3808, 0.9073, 0.1047], ["H", "2i", 0.4457, 0.8694, 0.9866], ["H", "2i", 0.4296, 0.9525, 0.6587], ["H", "2i", 0.5222, 0.5873, 0.103], ["H", "2i", 0.4789, 0.6332, 0.7252], ["Cu", "1a", 0, 0, 0], ["C", "2i", 0.1331, 0.8026, 0.4475], ["C", "2i", 0.1982, 0.6373, 0.0221], ["C", "2i", 0.2293, 0.7739, 0.5449], ["C", "2i", 0.2833, 0.1647, 0.2316], ["C", "2i", 0.2826, 0.7616, 0.3645], ["C", "2i", 0.3413, 0.6761, 0.0941], ["C", "2i", 0.3926, 0.3315, 0.5315], ["C", "2i", 0.3953, 0.1448, 0.3346], ["C", "2i", 0.414, 0.3188, 0.3414], ["C", "2i", 0.4732, 0.7063, 0.5565], ["O", "2i", 0.0639, 0.2385, 0.2216], ["O", "2i", 0.1089, 0.011, 0.812], ["O", "2i", 0.1518, 0.4121, 0.7775], ["O", "2i", 0.4162, 0.1079, 0.1599]], "relaxed_in": "r²SCAN+rVV10", "starting_structure": "a measured one from the Crystallography Open Database"}, "ground_state": {"method": "r²SCAN+rVV10", "program": "dft", "energy_above_hull_meV_per_atom": 113, "magnetic_order": "ferromagnetic", "kind_of_order_is_decided_in_this_method": false}, "notes_on_the_results": {"notes": ["By Löwdin's projections, Cu's d orbitals hold 9.36 electrons, and dxy + dx²−y² − (dxz + dyz)/2 − dz² is −0.57, with z along the axis of Vzz. These counts move charge from anions to cations, so they compare only between sites with like neighbours, and to about 0.03 electron. A positive imbalance makes Vzz more positive, but uneven p orbitals, which aren't counted, often outweigh it.", "Where the asymmetry is near 1, Vzz's sign and axis say little.", "The remaining notes are on the crystal's structure and ground state.", "Its volume ends 8% smaller than in the measured structure from which it began. The calculation leaves out thermal and zero-point expansion.", "The magnetic order is undecided, since the lowest states are too close to rank with confidence.", "The gap depends on the order: in r²SCAN+rVV10 and on the same k-points, another state, with opposed spins and no net moment, has a gap that is 0.09 eV wider."]}, "run_times": {"this_property": ["r²SCAN+rVV10 single point with electric field gradients (75 atoms, 90 k-points, spin-polarised): 2.0 min on 16 vCPUs (AMD EPYC).", "r²SCAN+rVV10 single point (75 atoms, 90 k-points, spin-polarised): 2.8 min on 16 vCPUs (AMD EPYC).", "Together these used 77 vCPU-minutes."]}}